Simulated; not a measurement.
{"formula": "Tl3Sc3HfS8", "space_group": "R-3m", "property": "spin–orbit splittings at the band edges", "method": {"name": "r²SCAN with spin–orbit coupling", "program": "dft", "known_error": "In our tests on 11 semiconductors with no atom heavier than tellurium, r²SCAN's split-off energies were typically 5% under the measured ones (in Carrier and Wei, arXiv:cond-mat/0403409), while its gaps are usually too narrow, and its spin splittings have had only one test against measurement (Sakano et al., arXiv:1205.3005)."}, "notes": ["The bands, and so the gap, were made self-consistent with spin–orbit coupling, with no atom moved.", "The crystal has an inversion, which with time reversal keeps every level twofold, so no band's spins are split.", "Coordinates of k are in the reciprocal axes of the conventional cell."], "caution": "The crystal's structure or ground state is in some doubt; see the notes after the results.", "structure": {"cell": {"a": 7.492, "c": 22.659}, "sites": [["Tl", "9d", 0.5, 0, 0.5], ["Sc", "9e", 0.5, 0, 0], ["Hf", "3a", 0, 0, 0], ["S", "6c", 0, 0, 0.271], ["S", "18h", 0.1644, 0.8356, 0.0626]], "relaxed_in": "r²SCAN", "starting_structure": "a calculated one from the Alexandria database"}, "values": {"r²SCAN_gap_without_the_coupling_eV": 1.17, "r²SCAN_gap_with_the_coupling_eV": 1.09, "valence_top_at": "zone-boundary point k = (0, 0, 1.5)", "conduction_bottom_at": "zone-boundary point k = (0, 0, 1.5)", "valence_spin_splitting_meV": 0, "valence_spin_splitting_coefficient_α_eV_Å": 0, "conduction_spin_splitting_meV": 0, "conduction_spin_splitting_coefficient_α_eV_Å": 0}, "ground_state": {"method": "r²SCAN", "program": "dft", "energy_above_hull_meV_per_atom": 0, "magnetic_order": "none"}, "notes_on_the_results": {"notes": ["Without the coupling, neither edge is a threefold level that lies clear of the other bands, so no split-off energy is given.", "The remaining notes are on the crystal's structure and ground state.", "Without spin–orbit coupling, a narrow gap in r²SCAN of a compound of Sb, Te, Hg or Tl can be too wide as well as too narrow."]}, "run_times": {"this_property": ["r²SCAN+SOC single point with band energies (15 atoms, 25 k-points, with a search for the band edges over many further k-points): 20 s on 16 vCPUs (Intel Xeon)."]}}